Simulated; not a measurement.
{"material": "amorphous SiO₂/largely crystalline HfO₂ with an oxide layer of Nb", "family": "dipole layers between amorphous silica and largely crystalline hafnia", "design": {"dopant": "Nb", "codopant": null, "share": 50}, "added_cations_1e14_per_cm2": {"Nb": 7.26}, "method": "Learned potentials made this structure. NEP89 quenched the two films, and PET-MAD relaxed them, and then, with every mass set to 25 u, melted the middle of the stack at 5000 K, held it at 3200 K for 4.5 ps, cooled it to 1400 K in 9 ps and then to 100 K, and relaxed it. r²SCAN at 500 eV (PAW, Γ point, dipole correction) then relaxed it for up to 12 steps, towards 0.12 eV/Å. Atoms tagged 0 stayed where the potentials put them, and those tagged 2 moved as one body. The undoped stacks' and crystalline oxides' values were calculated beforehand in the DFT code, with the same PAW files. A threshold shift is the vacuum step of a blank, which is the same stack with a layer of HfO₂, less this stack's.", "check_against_measurements": "This method missed its check: for six elements, differences between mean shifts were 0.32 V off, where 0.25 was allowed and predicting no change gives 0.44. That supports a large change's direction, and not its size. The other quantities are unchecked. No measured shift was compared for Nb.", "limits": "There is no silicon channel, gate metal or fixed charge, and the layer was put at the interface by hand. The potentials have no explicit long-range electrostatics. PET-MAD's energies favour large dipoles more than r²SCAN's do, so it probably exaggerates differences between layers. The slab's free faces can set its gap. The melt's height is fixed by an assumed volume for each oxide, which the added thickness mostly repeats.", "note": "This is one small glass. Its step scatters from glass to glass by 0.6 to 1.2 V, depending on the layer, so only the mean of many is a prediction. A state's shares are as the DFT code divides it among the atoms, and another division would give other shares.", "zero_of_the_shifts": "The blank only adds HfO₂ to HfO₂, which should shift nothing, yet its vacuum step lies 0.26 ± 0.05 V from that of the stack with no layer, for an unknown cause. So the zero of these shifts is unsure by about that much, and those from the blank were mostly more negative than the measured ones. This layer's mean shift is negative from the blank and positive from the stack with no layer, so the calculation doesn't show which way it moves a threshold.", "threshold_shift_of_all_cells_V": {"mean": -0.194, "standard_error": 0.054, "cells": 128, "mean_from_the_stack_with_no_layer": 0.071}, "r2SCAN": {"vacuum_step_hafnia_less_silica_eV": -1.171, "slab_gap_eV": 3.021, "highest_filled_state_shares": {"O": 0.96, "Si": 0.0, "Hf": 0.04, "Nb": 0.0}, "lowest_empty_state_shares": {"O": 0.31, "Si": 0.0, "Hf": 0.03, "Nb": 0.66}, "threshold_shift_V": 0.286, "largest_force_left_eV_per_angstrom": 0.094, "dopants": {"Nb": {"effective_coordination_number": 4.55, "oxygen_bond_angstrom": 1.904, "share_of_its_oxygens_on_Si": 0.07, "share_of_its_oxygens_on_Hf": 0.64}}, "Si_O_Si_bridges": 47, "oxygens_on_one_Si": 2, "O_O_bonds": 0}, "structure_from_the_learned_potentials": {"cell_angstrom": [10.5, 10.5, 30.0], "elements": "O Si O O O O Si O O O Si O O Si O O Si Si Si O O Si O O O Si Si O Si O O O Si O O Si Si O O Si O Si O Si O O O O Si Si O O Si O O Si O O Si O O O O O O O Si O O O Si O O O Hf O O O O O Hf O O Hf O O Hf O O O Hf O O O Hf O O O Hf O Hf O O O O O O O O O O O Hf O O Hf Hf Hf O O Hf O O Hf Hf Hf Hf Hf Hf Hf O O O Hf Hf Hf O O O O O O Hf O O O O Nb O O O O Nb Nb Nb O O Nb O O O Nb O Nb O O O O O O O Nb", "tags": "0100100010110011011101001011001101001001100010000001001000010111011011111122122211121122122121122121112221121222221121222221212221111111211112121111111111111111111111111111", "positions_angstrom": [[7.891, 5.193, 6.445], [9.318, 1.844, 10.486], [6.822, 0.282, 8.175], [1.609, 0.13, 8.125], [1.851, 1.445, 10.402], [0.536, 1.276, 6.004], [8.693, 3.921, 7.109], [8.406, 7.182, 8.146], [3.504, 8.79, 11.99], [0.491, 7.145, 8.039], [8.891, 4.708, 10.204], [7.796, 1.76, 9.991], [2.058, 3.404, 5.495], [9.74, 7.282, 9.085], [9.744, 6.112, 10.235], [7.037, 8.854, 10.024], [4.563, 2.6, 8.384], [2.187, 8.003, 11.463], [3.737, 4.023, 10.888], [7.378, 5.019, 10.649], [5.439, 8.671, 7.878], [9.861, 9.4, 11.215], [3.94, 5.146, 5.356], [1.858, 6.798, 5.766], [2.985, 5.088, 9.941], [4.308, 0.776, 6.055], [6.027, 5.844, 10.986], [0.883, 9.006, 11.605], [6.03, 9.64, 9.029], [7.02, 7.79, 5.972], [5.996, 9.631, 12.305], [3.836, 0.868, 12.099], [7.302, 1.797, 8.441], [9.753, 8.779, 9.72], [4.41, 7.724, 5.611], [0.564, 7.515, 6.442], [7.051, 8.576, 11.628], [9.622, 7.086, 5.814], [4.414, 2.258, 5.306], [2.496, 1.734, 11.867], [9.676, 0.556, 11.46], [1.221, 1.483, 8.928], [6.127, 2.892, 8.481], [3.434, 6.524, 6.092], [5.01, 4.733, 11.613], [3.928, 3.719, 7.429], [5.436, 10.142, 5.698], [4.317, 1.161, 7.647], [8.194, 6.815, 6.566], [3.628, 3.622, 5.84], [8.135, 2.38, 7.157], [1.83, 6.603, 12.236], [0.884, 2.815, 6.424], [3.536, 6.479, 7.702], [10.125, 1.527, 9.131], [1.424, 10.497, 6.504], [8.848, 4.271, 8.67], [2.868, 0.084, 5.767], [5.616, 8.594, 6.262], [9.554, 3.4, 10.975], [0.703, 9.109, 6.185], [6.52, 7.069, 11.937], [2.808, 3.325, 12.012], [4.838, 10.148, 10.023], [10.112, 3.799, 6.336], [4.078, 2.761, 9.904], [3.572, 6.464, 9.304], [1.507, 2.741, 7.941], [5.154, 6.518, 9.774], [8.616, 8.76, 12.073], [4.536, 9.988, 11.633], [2.625, 7.632, 9.929], [5.312, 8.98, 19.329], [3.797, 10.125, 14.762], [10.097, 0.62, 23.164], [8.35, 10.004, 22.877], [6.568, 1.026, 20.992], [6.598, 9.682, 24.689], [8.348, 7.28, 22.685], [8.345, 2.031, 22.678], [6.67, 4.847, 19.628], [2.715, 8.155, 16.681], [3.138, 2.649, 19.298], [4.846, 8.535, 24.266], [5.066, 5.974, 19.14], [2.305, 1.533, 16.795], [1.346, 8.536, 24.27], [1.346, 4.758, 22.88], [9.378, 10.25, 17.069], [4.846, 10.005, 22.875], [8.346, 3.282, 24.264], [9.91, 4.59, 17.05], [8.347, 4.756, 22.878], [10.488, 8.414, 20.504], [8.612, 7.389, 20.586], [3.098, 1.989, 24.633], [3.101, 7.241, 24.642], [8.476, 7.969, 15.318], [6.597, 5.869, 23.169], [8.335, 5.989, 18.905], [1.948, 6.393, 17.079], [8.347, 3.657, 20.234], [4.844, 4.757, 22.878], [6.593, 7.241, 24.637], [6.596, 1.99, 24.632], [3.17, 5.935, 21.135], [0.265, 6.588, 18.396], [4.843, 7.282, 22.682], [3.091, 0.615, 21.046], [4.844, 2.031, 22.678], [10.093, 1.988, 24.637], [1.346, 10.006, 22.877], [3.096, 0.62, 23.163], [1.343, 7.284, 22.687], [10.108, 0.66, 21.031], [4.684, 1.719, 20.469], [8.348, 8.534, 24.268], [9.027, 6.65, 16.887], [3.095, 9.682, 24.69], [1.343, 2.033, 22.68], [4.845, 3.282, 24.264], [10.098, 9.681, 24.693], [10.094, 7.239, 24.646], [1.302, 6.835, 20.359], [10.096, 5.872, 23.172], [1.337, 10.059, 20.524], [1.345, 3.284, 24.266], [6.598, 0.619, 23.162], [3.095, 5.872, 23.17], [0.353, 1.123, 17.401], [2.448, 5.697, 15.109], [7.935, 9.236, 20.098], [3.144, 4.431, 17.443], [8.476, 1.668, 20.418], [4.451, 7.487, 20.401], [3.392, 4.676, 19.511], [6.596, 4.43, 24.691], [10.291, 5.081, 14.038], [6.741, 6.416, 21.013], [7.681, 8.206, 17.673], [2.794, 6.698, 18.892], [10.096, 4.429, 24.694], [9.984, 4.462, 19.113], [3.094, 4.43, 24.693], [8.034, 5.365, 15.652], [5.14, 3.702, 20.376], [0.774, 0.121, 15.42], [10.342, 1.36, 14.095], [1.568, 8.307, 14.059], [1.352, 4.658, 19.766], [1.369, 1.403, 12.987], [5.045, 1.383, 18.426], [9.207, 3.979, 15.244], [1.171, 6.395, 14.061], [2.332, 9.437, 15.342], [9.994, 5.908, 20.999], [7.624, 1.038, 18.638], [3.642, 2.53, 17.4], [5.05, 2.434, 16.113], [8.852, 0.134, 14.221], [9.231, 2.771, 13.628], [6.905, 9.61, 18.602], [2.681, 8.475, 20.634], [6.64, 2.059, 17.102], [6.65, 10.413, 16.576], [7.938, 2.515, 15.884], [10.066, 2.404, 18.762], [0.058, 2.466, 15.689], [6.668, 3.687, 17.973], [0.307, 6.919, 15.891], [1.261, 10.426, 18.649], [8.245, 9.71, 15.737]]}, "structure_after_r2SCAN": {"cell_angstrom": [10.5, 10.5, 30.0], "elements": "O Si O O O O Si O O O Si O O Si O O Si Si Si O O Si O O O Si Si O Si O O O Si O O Si Si O O Si O Si O Si O O O O Si Si O O Si O O Si O O Si O O O O O O O Si O O O Si O O O Hf O O O O O Hf O O Hf O O Hf O O O Hf O O O Hf O O O Hf O Hf O O O O O O O O O O O Hf O O Hf Hf Hf O O Hf O O Hf Hf Hf Hf Hf Hf Hf O O O Hf Hf Hf O O O O O O Hf O O O O Nb O O O O Nb Nb Nb O O Nb O O O Nb O Nb O O O O O O O Nb", "tags": "0100100010110011011101001011001101001001100010000001001000010111011011111122122211121122122121122121112221121222221121222221212221111111211112121111111111111111111111111111", "positions_angstrom": [[7.891, 5.193, 6.445], [9.312, 1.829, 10.497], [6.822, 0.282, 8.175], [1.609, 0.13, 8.125], [1.856, 1.437, 10.412], [0.536, 1.276, 6.004], [8.693, 3.921, 7.109], [8.406, 7.182, 8.146], [3.532, 8.936, 11.96], [0.491, 7.145, 8.039], [8.878, 4.707, 10.206], [7.793, 1.755, 9.987], [2.058, 3.404, 5.495], [9.74, 7.282, 9.085], [9.749, 6.1, 10.224], [7.034, 8.855, 10.028], [4.563, 2.6, 8.384], [2.246, 8.056, 11.545], [3.736, 4.055, 10.878], [7.364, 5.062, 10.633], [5.439, 8.671, 7.878], [9.872, 9.389, 11.264], [3.94, 5.146, 5.356], [1.858, 6.798, 5.766], [2.962, 5.102, 9.934], [4.308, 0.776, 6.055], [6.016, 5.884, 10.986], [0.865, 8.938, 11.726], [6.03, 9.64, 9.029], [7.02, 7.79, 5.972], [6.027, 9.706, 12.287], [3.912, 0.978, 12.091], [7.302, 1.797, 8.441], [9.78, 8.755, 9.766], [4.41, 7.724, 5.611], [0.564, 7.515, 6.442], [7.05, 8.609, 11.638], [9.622, 7.086, 5.814], [4.414, 2.258, 5.306], [2.528, 1.775, 11.856], [9.682, 0.528, 11.417], [1.221, 1.483, 8.928], [6.127, 2.892, 8.481], [3.434, 6.524, 6.092], [4.999, 4.771, 11.613], [3.928, 3.719, 7.429], [5.436, 10.142, 5.698], [4.317, 1.161, 7.647], [8.194, 6.815, 6.566], [3.628, 3.622, 5.84], [8.135, 2.38, 7.157], [2.119, 6.771, 12.541], [0.884, 2.815, 6.424], [3.536, 6.479, 7.702], [10.131, 1.566, 9.134], [1.424, 10.497, 6.504], [8.848, 4.271, 8.67], [2.868, 0.084, 5.767], [5.616, 8.594, 6.262], [9.497, 3.393, 11.012], [0.703, 9.109, 6.185], [6.491, 7.109, 11.947], [2.793, 3.37, 11.995], [4.856, 10.21, 9.999], [10.112, 3.799, 6.336], [4.08, 2.79, 9.903], [3.55, 6.482, 9.311], [1.507, 2.741, 7.941], [5.131, 6.545, 9.777], [8.603, 8.776, 12.112], [4.588, 10.094, 11.611], [2.601, 7.619, 10.003], [5.984, 9.417, 19.806], [4.333, 10.482, 14.961], [10.78, 1.076, 23.628], [9.032, 10.46, 23.341], [7.25, 1.466, 21.449], [7.28, 10.138, 25.153], [9.031, 7.736, 23.149], [9.028, 2.487, 23.141], [7.347, 5.298, 20.091], [3.351, 8.597, 17.024], [3.814, 3.096, 19.761], [5.529, 8.991, 24.73], [5.748, 6.421, 19.605], [2.956, 1.975, 17.235], [2.029, 8.992, 24.734], [2.028, 5.214, 23.343], [10.062, 10.684, 17.431], [5.529, 10.461, 23.338], [9.029, 3.738, 24.727], [10.624, 5.033, 17.509], [9.03, 5.212, 23.341], [11.167, 8.865, 20.955], [9.298, 7.836, 21.059], [3.78, 2.445, 25.097], [3.784, 7.697, 25.106], [9.109, 8.351, 15.772], [7.279, 6.325, 23.632], [9.012, 6.443, 19.367], [2.614, 6.836, 17.476], [9.02, 4.102, 20.686], [5.527, 5.213, 23.342], [7.276, 7.697, 25.101], [7.278, 2.446, 25.095], [3.846, 6.383, 21.58], [0.954, 7.037, 18.834], [5.525, 7.738, 23.146], [3.77, 1.066, 21.504], [5.527, 2.487, 23.141], [10.776, 2.444, 25.1], [2.029, 10.462, 23.34], [3.779, 1.076, 23.626], [2.026, 7.74, 23.151], [10.791, 1.119, 21.492], [5.363, 2.172, 20.941], [9.031, 8.99, 24.732], [9.7, 7.077, 17.356], [3.778, 10.138, 25.154], [2.026, 2.489, 23.144], [5.528, 3.738, 24.727], [10.781, 10.137, 25.157], [10.776, 7.695, 25.109], [1.984, 7.291, 20.783], [10.779, 6.328, 23.635], [2.013, 10.513, 20.977], [2.027, 3.74, 24.729], [7.281, 1.075, 23.626], [3.778, 6.328, 23.634], [1.005, 1.57, 17.837], [3.063, 6.113, 15.481], [8.608, 9.674, 20.566], [3.823, 4.844, 17.875], [9.157, 2.121, 20.894], [5.124, 7.926, 20.87], [4.068, 5.125, 19.947], [7.278, 4.886, 25.155], [10.85, 5.486, 14.528], [7.43, 6.844, 21.484], [8.378, 8.697, 18.119], [3.472, 7.133, 19.3], [10.778, 4.885, 25.157], [10.672, 4.905, 19.569], [3.777, 4.886, 25.157], [8.67, 5.746, 16.22], [5.826, 4.15, 20.834], [1.45, 0.569, 15.786], [10.852, 1.732, 14.523], [2.111, 8.669, 14.336], [2.033, 5.107, 20.218], [1.47, 1.421, 13.041], [5.718, 1.803, 18.906], [9.845, 4.379, 15.742], [1.741, 6.775, 14.458], [2.905, 9.795, 15.618], [10.68, 6.359, 21.455], [8.326, 1.478, 19.102], [4.301, 2.944, 17.863], [5.708, 2.828, 16.579], [9.404, 0.512, 14.654], [9.816, 3.19, 14.085], [7.565, 10.072, 19.089], [3.356, 8.92, 21.065], [7.295, 2.477, 17.582], [7.286, 10.836, 17.081], [8.608, 2.897, 16.371], [10.75, 2.853, 19.201], [0.707, 2.889, 16.11], [7.315, 4.108, 18.444], [0.954, 7.352, 16.32], [1.902, 10.888, 19.105], [8.843, 10.079, 16.211]]}, "run_times": ["melt and quench of 2 cells with the learned potential PET-MAD, 64 runs (172 atoms): 2,460 to 5,323 s each on 4 vCPUs (AMD EPYC, Intel Xeon).", "r²SCAN relaxation, 128 runs (172 atoms): 103 to 619 s each on 16 vCPUs (AMD EPYC, Intel Xeon).", "HSE06 single point, 4 runs (172 atoms): 422 to 573 s each on 16 vCPUs (AMD EPYC)."]}